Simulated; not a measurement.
{"material": "amorphous SiO₂/largely crystalline HfO₂ with an oxide layer of 75% Sr and 25% Lu", "family": "dipole layers between amorphous silica and largely crystalline hafnia", "design": {"dopant": "Sr", "codopant": "Lu", "share": 25}, "added_cations_1e14_per_cm2": {"Lu": 1.81, "Sr": 5.44}, "method": "Learned potentials made this structure. NEP89 quenched the two films, and PET-MAD relaxed them, and then, with every mass set to 25 u, melted the middle of the stack at 5000 K, held it at 3200 K for 4.5 ps, cooled it to 1400 K in 9 ps and then to 100 K, and relaxed it. r²SCAN at 500 eV (PAW, Γ point, dipole correction) then relaxed it for up to 12 steps, towards 0.12 eV/Å. Atoms tagged 0 stayed where the potentials put them, and those tagged 2 moved as one body. The undoped stacks' and crystalline oxides' values were calculated beforehand in the DFT code, with the same PAW files. A threshold shift is the vacuum step of a blank, which is the same stack with a layer of HfO₂, less this stack's.", "check_against_measurements": "This method missed its check: for six elements, differences between mean shifts were 0.32 V off, where 0.25 was allowed and predicting no change gives 0.44. That supports a large change's direction, and not its size. The other quantities are unchecked. No measured shift was compared for Lu. Measured with Sr alone, in other stacks: the most negative of five caps of unknown dose (Kirsch et al., Applied Physics Letters, 2008), whose shifts were 0.25 to 0.6 V in size (Sivasubramani et al., VLSI Symposium 2007).", "limits": "There is no silicon channel, gate metal or fixed charge, and the layer was put at the interface by hand. The potentials have no explicit long-range electrostatics. PET-MAD's energies favour large dipoles more than r²SCAN's do, so it probably exaggerates differences between layers. The slab's free faces can set its gap. The melt's height is fixed by an assumed volume for each oxide, which the added thickness mostly repeats.", "note": "This is one small glass. Its step scatters from glass to glass by 0.6 to 1.2 V, depending on the layer, so only the mean of many is a prediction. A state's shares are as the DFT code divides it among the atoms, and another division would give other shares.", "zero_of_the_shifts": "The blank only adds HfO₂ to HfO₂, which should shift nothing, yet its vacuum step lies 0.26 ± 0.05 V from that of the stack with no layer, for an unknown cause. So the zero of these shifts is unsure by about that much, and those from the blank were mostly more negative than the measured ones.", "threshold_shift_of_all_cells_V": {"mean": -1.041, "standard_error": 0.085, "cells": 128, "mean_from_the_stack_with_no_layer": -0.776}, "r2SCAN": {"vacuum_step_hafnia_less_silica_eV": -0.625, "slab_gap_eV": 4.179, "highest_filled_state_shares": {"O": 0.95, "Si": 0.0, "Hf": 0.04, "Sr": 0.01, "Lu": 0.01}, "lowest_empty_state_shares": {"O": 0.44, "Si": 0.0, "Hf": 0.55, "Sr": 0.0, "Lu": 0.0}, "threshold_shift_V": -0.291, "largest_force_left_eV_per_angstrom": 0.092, "dopants": {"Lu": {"effective_coordination_number": 4.96, "oxygen_bond_angstrom": 2.169, "share_of_its_oxygens_on_Si": 0.38, "share_of_its_oxygens_on_Hf": 0.5}, "Sr": {"effective_coordination_number": 4.64, "oxygen_bond_angstrom": 2.502, "share_of_its_oxygens_on_Si": 0.54, "share_of_its_oxygens_on_Hf": 0.5}}, "Si_O_Si_bridges": 41, "oxygens_on_one_Si": 14, "O_O_bonds": 0}, "structure_from_the_learned_potentials": {"cell_angstrom": [10.5, 10.5, 29.0], "elements": "O O O O O O O O O O Si O O Si O Si O Si Si Si O O Si O Si Si O O O O O O O O O Si Si Si Si O O O O Si Si Si Si O O O O O O Si O Si Si Si O Si Si O O O Si O O O O O O O O O Hf O O Hf O O O O Hf Hf O Hf Hf O O O O O O O Hf Hf Hf O O O Hf O O O O Hf O O O O O Hf Hf O O O O Hf O O O Hf Hf O O Hf Hf O O O Hf O Hf O O Hf Hf O Hf O Hf O O O Sr O Sr Sr Sr O O O Lu Sr O Sr O O O Lu O", "tags": "11111101011001100110110011000111111010000000110010101101010001010100000021221212222211112112111112211221111222121222221121212211222221111121221111111111111111111", "positions_angstrom": [[4.454, 3.982, 12.459], [1.492, 5.697, 9.636], [6.402, 1.33, 13.589], [1.284, 0.106, 10.379], [9.154, 10.211, 10.63], [7.405, 5.369, 13.15], [4.453, 9.65, 6.807], [8.894, 0.331, 13.282], [8.537, 1.467, 6.359], [9.21, 6.297, 11.286], [3.466, 4.983, 11.657], [7.376, 3.233, 5.046], [0.946, 4.693, 7.048], [5.178, 0.292, 14.06], [5.742, 0.055, 10.628], [6.876, 3.673, 8.969], [5.668, 2.308, 6.571], [6.051, 9.239, 11.578], [1.229, 4.205, 10.014], [7.638, 4.477, 6.087], [7.59, 4.63, 10.048], [6.939, 2.117, 9.485], [7.037, 1.801, 5.831], [3.736, 7.984, 8.866], [1.522, 3.065, 16.349], [10.409, 10.344, 9.614], [4.227, 7.091, 6.46], [0.634, 2.072, 6.639], [2.06, 8.692, 6.941], [7.555, 8.968, 12.079], [10.038, 4.85, 13.294], [4.236, 5.711, 10.396], [8.087, 0.898, 15.697], [8.46, 2.856, 13.935], [9.069, 4.741, 15.701], [10.15, 5.696, 7.071], [9.064, 9.653, 12.138], [1.544, 3.213, 7.377], [5.978, 0.838, 9.218], [6.539, 0.26, 5.454], [0.088, 8.867, 8.773], [5.784, 6.479, 8.436], [7.687, 3.846, 7.585], [4.573, 2.698, 7.697], [8.877, 6.003, 12.925], [4.822, 6.995, 9.644], [0.469, 8.68, 7.191], [9.09, 5.178, 5.946], [5.519, 7.946, 10.774], [5.279, 3.87, 8.611], [3.38, 6.112, 17.549], [10.352, 9.984, 6.415], [10.149, 3.982, 10.426], [7.982, 1.316, 14.179], [9.738, 0.863, 8.546], [9.658, 3.847, 14.516], [5.798, 6.813, 6.829], [9.13, 5.198, 10.056], [4.536, 1.378, 8.653], [9.944, 0.983, 6.945], [3.575, 8.362, 7.277], [8.981, 7.211, 13.967], [6.461, 5.6, 6.0], [2.318, 3.807, 11.201], [6.073, 9.755, 6.67], [5.206, 9.559, 12.956], [9.519, 5.755, 8.564], [6.605, 8.215, 6.518], [3.15, 3.108, 7.036], [6.627, 10.364, 8.086], [1.504, 2.949, 8.964], [10.481, 7.232, 6.674], [4.474, 1.251, 22.137], [8.564, 7.216, 17.088], [0.972, 7.972, 23.527], [0.969, 9.226, 21.943], [8.502, 4.937, 18.354], [6.22, 5.388, 22.426], [4.579, 3.917, 18.903], [0.974, 6.501, 22.139], [6.22, 4.013, 23.896], [7.968, 9.228, 21.944], [9.721, 5.389, 22.426], [4.473, 2.72, 23.528], [1.836, 1.502, 16.762], [0.994, 4.328, 19.708], [3.39, 0.188, 16.327], [9.78, 5.218, 20.452], [7.971, 6.504, 22.136], [6.35, 5.485, 20.247], [6.072, 2.879, 15.88], [0.974, 3.975, 21.947], [8.858, 7.842, 19.697], [5.889, 6.092, 17.657], [9.986, 5.836, 17.116], [7.398, 6.604, 18.792], [4.463, 9.333, 19.692], [2.723, 1.573, 23.954], [2.721, 4.014, 23.905], [0.933, 6.895, 16.173], [7.791, 9.648, 19.758], [9.716, 1.574, 23.954], [2.723, 6.824, 23.954], [7.145, 2.43, 18.758], [9.705, 10.178, 20.34], [6.636, 1.338, 17.162], [4.6, 1.281, 17.959], [6.221, 9.264, 23.902], [7.972, 1.256, 22.128], [4.471, 6.503, 22.135], [3.307, 7.702, 19.67], [9.719, 0.138, 22.427], [4.169, 2.175, 19.769], [6.22, 6.822, 23.953], [9.721, 6.824, 23.952], [4.477, 9.227, 21.941], [4.468, 3.976, 21.945], [2.721, 0.138, 22.426], [5.129, 5.402, 14.948], [2.227, 9.157, 15.877], [0.97, 1.251, 22.143], [2.267, 7.791, 17.603], [4.473, 7.972, 23.526], [10.018, 2.774, 19.728], [2.722, 9.265, 23.895], [7.971, 2.722, 23.523], [4.374, 5.908, 19.382], [6.051, 0.172, 20.334], [7.971, 3.98, 21.941], [6.226, 1.571, 23.951], [7.97, 7.973, 23.528], [9.72, 4.016, 23.898], [6.224, 0.136, 22.426], [2.694, 5.266, 20.36], [2.334, 2.715, 19.693], [8.299, 3.638, 19.836], [0.255, 8.08, 20.095], [5.403, 10.378, 15.626], [0.971, 2.724, 23.531], [3.799, 9.298, 17.768], [2.722, 5.386, 22.431], [9.716, 9.265, 23.899], [0.761, 6.473, 18.809], [7.598, 10.256, 17.956], [10.304, 8.889, 15.068], [0.812, 3.986, 17.541], [2.804, 1.441, 11.635], [2.717, 5.892, 14.74], [1.272, 7.646, 10.908], [3.098, 0.259, 20.257], [0.468, 3.035, 15.052], [3.669, 0.868, 14.128], [6.064, 3.904, 13.819], [6.937, 6.936, 15.288], [0.971, 9.039, 18.595], [0.866, 0.919, 19.096], [10.393, 8.897, 12.55], [2.889, 3.75, 15.876], [2.697, 6.166, 12.42], [4.8, 4.333, 16.766], [6.213, 8.198, 19.486]]}, "structure_after_r2SCAN": {"cell_angstrom": [10.5, 10.5, 29.0], "elements": "O O O O O O O O O O Si O O Si O Si O Si Si Si O O Si O Si Si O O O O O O O O O Si Si Si Si O O O O Si Si Si Si O O O O O O Si O Si Si Si O Si Si O O O Si O O O O O O O O O Hf O O Hf O O O O Hf Hf O Hf Hf O O O O O O O Hf Hf Hf O O O Hf O O O O Hf O O O O O Hf Hf O O O O Hf O O O Hf Hf O O Hf Hf O O O Hf O Hf O O Hf Hf O Hf O Hf O O O Sr O Sr Sr Sr O O O Lu Sr O Sr O O O Lu O", "tags": "11111101011001100110110011000111111010000000110010101101010001010100000021221212222211112112111112211221111222121222221121212211222221111121221111111111111111111", "positions_angstrom": [[4.475, 3.794, 12.168], [1.437, 5.697, 9.64], [6.316, 1.182, 13.45], [1.4, 0.069, 10.264], [9.274, 10.336, 10.683], [7.252, 5.324, 12.994], [4.453, 9.65, 6.807], [8.803, 0.118, 13.329], [8.537, 1.467, 6.359], [9.123, 6.327, 11.238], [3.459, 4.904, 11.562], [7.376, 3.233, 5.046], [0.946, 4.693, 7.048], [5.093, 0.16, 13.928], [5.693, 0.004, 10.595], [6.876, 3.673, 8.969], [5.668, 2.308, 6.571], [6.053, 9.157, 11.495], [1.166, 4.198, 10.014], [7.638, 4.477, 6.087], [7.559, 4.646, 10.032], [6.932, 2.115, 9.495], [7.037, 1.801, 5.831], [3.736, 7.984, 8.866], [1.262, 2.898, 16.133], [10.469, 10.358, 9.598], [4.227, 7.091, 6.46], [0.634, 2.072, 6.639], [2.06, 8.692, 6.941], [7.591, 8.897, 11.823], [9.89, 4.884, 13.213], [4.162, 5.642, 10.272], [7.949, 0.958, 15.616], [8.342, 2.734, 13.634], [8.796, 4.53, 15.513], [10.15, 5.696, 7.071], [9.073, 9.569, 12.08], [1.544, 3.213, 7.377], [5.978, 0.838, 9.218], [6.539, 0.26, 5.454], [0.088, 8.867, 8.773], [5.784, 6.479, 8.436], [7.687, 3.846, 7.585], [4.573, 2.698, 7.697], [8.702, 6.019, 12.845], [4.787, 6.947, 9.616], [0.469, 8.68, 7.191], [9.09, 5.178, 5.946], [5.473, 7.854, 10.762], [5.279, 3.87, 8.611], [3.033, 5.97, 17.277], [10.352, 9.984, 6.415], [10.09, 3.972, 10.399], [7.877, 1.226, 14.065], [9.738, 0.863, 8.546], [9.47, 3.749, 14.302], [5.798, 6.813, 6.829], [9.096, 5.212, 10.044], [4.536, 1.378, 8.653], [9.944, 0.983, 6.945], [3.575, 8.362, 7.277], [8.686, 7.239, 13.874], [6.461, 5.6, 6.0], [2.222, 3.799, 11.209], [6.073, 9.755, 6.67], [5.265, 9.362, 12.92], [9.519, 5.755, 8.564], [6.605, 8.215, 6.518], [3.15, 3.108, 7.036], [6.627, 10.364, 8.086], [1.504, 2.949, 8.964], [10.481, 7.232, 6.674], [4.102, 1.085, 21.882], [8.188, 7.058, 16.849], [0.6, 7.806, 23.272], [0.598, 9.06, 21.689], [8.142, 4.784, 18.111], [5.849, 5.221, 22.171], [4.205, 3.779, 18.654], [0.602, 6.334, 21.884], [5.848, 3.846, 23.642], [7.596, 9.062, 21.689], [9.35, 5.223, 22.172], [4.102, 2.554, 23.273], [1.545, 1.32, 16.516], [0.643, 4.174, 19.454], [3.15, 0.051, 16.099], [9.414, 5.063, 20.199], [7.599, 6.337, 21.882], [5.983, 5.323, 19.998], [5.837, 2.75, 15.673], [0.603, 3.808, 21.692], [8.505, 7.687, 19.434], [5.522, 5.979, 17.418], [9.63, 5.713, 16.896], [7.036, 6.448, 18.547], [4.115, 9.17, 19.472], [2.352, 1.407, 23.699], [2.349, 3.848, 23.65], [0.586, 6.782, 15.973], [7.432, 9.484, 19.518], [9.345, 1.408, 23.699], [2.352, 6.658, 23.7], [6.736, 2.288, 18.606], [9.347, 10.021, 20.081], [6.354, 1.22, 16.972], [4.27, 1.162, 17.69], [5.849, 9.098, 23.647], [7.6, 1.09, 21.873], [4.1, 6.336, 21.88], [2.932, 7.551, 19.407], [9.347, -0.028, 22.172], [3.823, 2.029, 19.519], [5.848, 6.655, 23.698], [9.35, 6.658, 23.698], [4.106, 9.061, 21.687], [4.097, 3.809, 21.691], [2.349, -0.028, 22.172], [4.878, 5.249, 14.707], [2.002, 9.008, 15.629], [0.599, 1.084, 21.889], [1.961, 7.661, 17.369], [4.101, 7.806, 23.271], [9.657, 2.625, 19.452], [2.35, 9.099, 23.64], [7.6, 2.556, 23.268], [4.011, 5.747, 19.138], [5.686, 0.022, 20.082], [7.6, 3.814, 21.686], [5.854, 1.405, 23.696], [7.599, 7.806, 23.273], [9.348, 3.849, 23.643], [5.852, -0.031, 22.171], [2.331, 5.114, 20.111], [1.99, 2.563, 19.444], [7.954, 3.5, 19.606], [-0.106, 7.937, 19.827], [5.235, 10.246, 15.494], [0.6, 2.558, 23.276], [3.516, 9.156, 17.532], [2.351, 5.22, 22.176], [9.345, 9.099, 23.644], [0.402, 6.309, 18.58], [7.269, 10.094, 17.715], [10.066, 8.84, 15.013], [0.524, 3.819, 17.297], [2.971, 1.471, 11.397], [2.368, 5.73, 14.614], [1.384, 7.672, 10.898], [2.739, 0.101, 19.994], [0.266, 2.908, 14.799], [3.583, 0.714, 13.869], [5.971, 3.8, 13.661], [6.514, 6.989, 15.045], [0.606, 8.888, 18.314], [0.517, 0.771, 18.845], [10.38, 8.77, 12.482], [2.647, 3.554, 15.669], [2.781, 6.112, 12.363], [4.531, 4.185, 16.531], [5.86, 8.044, 19.27]]}, "run_times": ["melt and quench of 2 cells with the learned potential PET-MAD, 64 runs (161 atoms): 2,335 to 5,266 s each on 4 vCPUs (AMD EPYC, Intel Xeon).", "r²SCAN relaxation, 128 runs (161 atoms): 110 to 1,275 s each on 16 vCPUs (AMD EPYC, Intel Xeon).", "HSE06 single point, 4 runs (161 atoms): 382 to 676 s each on 16 vCPUs (AMD EPYC)."]}